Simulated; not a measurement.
{"formula": "SrIn2CrF8", "space_group": "P-1", "property": "effective masses", "method": {"name": "r²SCAN+U without spin–orbit coupling or phonons, as the bare bands' conductivity masses, averaged over each edge's carriers at 300 K", "program": "The DFT code and BoltzTraP2 26.3.1"}, "notes": ["A carrier's mass is the harmonic mean over directions.", "The distance to the next band is the least at one k-point, among the states within 0.1 eV of the edge.", "A density-of-states mass is that of one band with both spins which would hold as many carriers.", "Spin–orbit coupling on its heavy atoms can change the masses markedly.", "The moments are held in their order, which a real crystal may have lost at 300 K. Another order, even of nearly the same energy, can halve or double a heavy mass.", "Values are capped at 50 mₑ. A heavier mass is only rough, and the interpolation's noise can make it far too light.", "These masses can depend strongly on the U, and with the same U two codes differed by a quarter in one of our tests. Real carriers in such a crystal may hop as small polarons, which are left out.", "Coordinates of k are in the reciprocal axes of the conventional cell.", "The remaining notes are on the crystal's structure and ground state.", "In our tests on five chlorides and bromides, the gap in r²SCAN with a U was up to 1.5 eV too narrow. We have tested no fluoride, whose gap may be several eV too narrow.", "r²SCAN+U can choose the wrong magnetic order, or give one to a crystal that really has none."], "caution": "Some of these results are doubtful; see the notes after them.", "values": {"electron_mass_mₑ": 0.7, "electron_masses_by_direction_mₑ": {"at 3° from c": 0.39, "at 4° from the normal to the bc plane": 0.93, "at 2° from the normal to the ac plane": 1.5}, "electron_density_of_states_mass_mₑ": 0.55, "effective_density_of_conduction_states_at_300_K_per_cm3": 1e+19, "conduction_bottom_at": "zone-boundary point k = (0, 0, 0.5)", "distance_to_the_next_conduction_band_of_its_spin_eV": 1.34, "distance_to_the_conduction_bottom_of_the_other_spin_eV": 0.05, "hole_mass_mₑ": 22, "hole_masses_by_direction_mₑ": {"at 8° from b": 14, "at 10° from the normal to the bc plane": 20, "at 8° from c": "over 50"}, "hole_density_of_states_mass_mₑ": 9.0, "effective_density_of_valence_states_at_300_K_per_cm3": 6.8e+20, "valence_top_at": "zone-boundary point k = (0, 0, 0.5)", "distance_to_the_next_valence_band_of_its_spin_eV": 0.43, "distance_to_the_valence_top_of_the_other_spin_eV": 0.94}, "structure": {"cell": {"a": 5.146, "b": 5.455, "c": 6.455, "alpha": 92.06, "beta": 93.11, "gamma": 92.04}, "sites": [["Sr", "1a", 0, 0, 0], ["In", "2i", 0.4588, 0.5388, 0.7149], ["Cr", "1b", 0, 0, 0.5], ["F", "2i", 0.0931, 0.7363, 0.681], ["F", "2i", 0.1593, 0.23, 0.7161], ["F", "2i", 0.2976, 0.606, 0.0378], ["F", "2i", 0.3789, 0.1013, 0.2281]], "relaxed_in": "r²SCAN+U (U = 1 eV on Cr)", "starting_structure": "a calculated one from the Alexandria database"}, "ground_state": {"method": "r²SCAN+U", "program": "dft", "energy_above_hull_meV_per_atom": 79, "magnetic_order": "ferromagnetic", "kind_of_order_is_decided_in_this_method": false}, "notes_on_the_results": {"notes": ["Holes, whose edge lies at the zone-boundary point k = (0, 0, 0.5): 13.6 mₑ at 8° from b, 20.4 at 10° from the normal to the bc plane and 84 at 8° from c, with a harmonic mean of 22.3. Their density-of-states mass, that of one band with both spins which would hold as many carriers as all their valleys do, is 9.04 mₑ. At the edge's own wavevector, the next band of its spin lies 0.49 eV lower. Among the states within 0.1 eV of the edge, that vertical distance falls to about 0.43 eV. The other spin's edge lies about 0.94 eV lower.", "The remaining notes are on the crystal's structure and ground state.", "The magnetic order is undecided, since the lowest states are too close to rank with confidence."], "on_the_method": {"known_error": "We have no test on magnets or on bands as narrow as its holes', whose masses depend strongly on the functional and the U, and whose real carriers often hop as small polarons."}}, "run_times": {"this_property": ["r²SCAN+U single point with band energies, 5 runs (12 atoms, 210 k-points, spin-polarised): from 22 s (bands at 263 k-points) to 37 s (bands at 320 k-points) on 16 vCPUs (AMD EPYC), summing to 2.5 min.", "BoltzTraP2, band interpolation and Boltzmann transport (12 atoms, 4 bands, 660 irreducible k-points): 12 s on 4 vCPUs (AMD EPYC).", "Together these used 40 vCPU-minutes."]}}